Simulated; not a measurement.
{"formula": "BiCdIrO6", "space_group": "P-31c", "property": "band gap", "method": {"name": "HSE06, without phonons or spin–orbit coupling", "program": "dft", "known_error": "In our one test on a magnet of a 4d or 5d metal HSE06's gap was about 2 eV wider than the measured one, and in 44 magnetic insulators of 3d metals it missed by 0.7 eV on average."}, "notes": ["Spin–orbit coupling, which is left out, may narrow or close this gap.", "In our tests on 266 insulators with bismuth, it took 0.45 eV off the gap in the median, and up to 1.7.", "HSE06's band edges were sought on its k-mesh, at points where the ground state's bands lie at or near their edges, and where its own levels pointed to a narrower gap. So a place that symmetry doesn't fix is usually taken from those bands, and is only rough.", "HSE06 with spin–orbit coupling isn't set up here for magnets.", "An atomic sphere holds only a third to three quarters of a 4d or 5d ion's spin.", "Coordinates of k are in the reciprocal axes of the conventional cell.", "The remaining notes are on the crystal's structure and ground state.", "The ground state's two gaps alone don't show whether spin–orbit coupling has inverted the bands.", "The magnetic orders were compared without spin–orbit coupling, which is strong on Ir, and can change which is lowest.", "r²SCAN can choose the wrong magnetic order, or give one to a crystal that really has none."], "caution": "Some of these results are doubtful; see the notes after them.", "values": {"band_gap_eV": 0.82, "gap_type": "indirect", "valence_top_at": "near k = (0.66, −0.33, 0.41)", "conduction_bottom_at": "near k = (0.14, 0.14, 0.31)", "least_direct_gap_eV": 0.89, "least_direct_gap_at": "near k = (0.14, 0.14, 0.31)", "band_gap_with_spin_orbit_eV": null, "sizes_of_the_largest_moments_within_atomic_spheres_μB": {"Ir": 0.97}}, "structure": {"cell": {"a": 5.466, "c": 9.178}, "sites": [["Bi", "2c", "1/3", "2/3", 0.25], ["Cd", "2b", 0, 0, 0], ["Ir", "2d", "2/3", "1/3", 0.25], ["O", "12i", 0.0348, 0.3752, 0.6341]], "relaxed_in": "r²SCAN", "starting_structure": "a calculated one from the Alexandria database"}, "ground_state": {"method": "r²SCAN", "program": "dft", "energy_above_hull_meV_per_atom": 36, "band_gap_eV": 0.38, "band_gap_with_spin_orbit_eV": 0.12, "magnetic_order": "antiferromagnetic"}, "notes_on_the_results": {"notes": ["HSE06 can hold up moments and open a false gap in a compound of a 4d or 5d metal that is really a metal, as many ruthenates and molybdates are."]}, "run_times": {"this_property": ["HSE06 single point with band energies, 2 runs (18 atoms, 48 k-points, bands at 8 k-points, spin-polarised): 68 s to 3.9 min each on 16 vCPUs.", "PBEsol+U single point, 4 runs (18 atoms, 12 k-points, spin-polarised): 8 to 26 s each on 4 vCPUs (Intel Xeon), summing to 62 s.", "PBEsol+U search for the lowest filling of the orbitals (18 atoms, 12 k-points, spin-polarised, light settings): 59 s on 4 vCPUs (Intel Xeon).", "Together these used 89 vCPU-minutes."]}}